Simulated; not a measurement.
{"formula": "Mg2Ni3O8", "space_group": "C2/m", "property": "orbital make-up of the electronic states", "method": {"name": "r²SCAN+U (U = 2.4 eV on Ni), with Löwdin's projections of the states", "program": "our DFT code", "known_error": "In our tests on eleven compounds of Cr to Ni, VASP's U, which acts on other orbitals than our DFT code's, gave the d states 1 to 9 points more of the valence edge, in one made the lowest empty state another band's, and moved the d states' centre up by up to 0.4 eV and the anion's p down by up to 0.6 in the five where those were compared, while another choice of orbitals often changes a share by 10 to 60% of itself."}, "notes": ["Our DFT code projects the states on free atoms' orbitals, made orthogonal by Löwdin's method, and our own script averages over energy, so counts and shares are approximate.", "A shell's centre is the mean energy of the middle 80% of its filled states, over all its element's atoms, and its marks are the means around their 10% and 90% points. Its count includes its share of the bonds, so a formally empty shell has one too.", "What a shell has below the lowest energy that is counted, as in the 2s bands of N, O and F, is left out, so its count can be short.", "Energies are from the valence-band top, and states are counted down to −12 eV. A shell may have gaps between its marks, so its centre is a mean and needn't be a level. Weight in a distant band can pull a mark far out, and the centre too.", "The U lowers the filled states of the shell that it acts on and raises the empty ones, so these figures depend on its size.", "The shares of the highest filled and the lowest empty state are means over any states that are degenerate with them. Those within 0.3 eV can differ, since a flatter band nearby can outweigh that state.", "The rest of the states lies in shells that aren't named, such as most elements' outer s, or in no orbital, as between the atoms. Most metals' empty p shells aren't projected on, so their neighbours' counts and shares take in part of that weight.", "The remaining notes are on the crystal's structure and ground state.", "In a compound of low-spin Fe, Co or Ni without moments, the gap in r²SCAN+U can be too wide as well as too narrow."], "caution": "The crystal's structure or ground state is in some doubt; see the notes after the results.", "values": {"filled_shells": {"Ni 3d": {"electrons_per_atom": 7.9, "centre_eV": -3.85, "lower_mark_eV": -5.9, "upper_mark_eV": -1.5}, "O 2p": {"electrons_per_atom": 5.0, "centre_eV": -2.92, "lower_mark_eV": -5.8, "upper_mark_eV": -0.5}}, "shares_within_0.3_eV_of_the_valence_band_top_percent": {"O 2p": 85, "Ni 3d": 14, "the rest": 2}, "shares_within_0.3_eV_of_the_conduction_band_bottom_percent": {"Ni 3d": 53, "O 2p": 41, "the rest": 7}, "shares_of_the_highest_filled_state_percent": {"O 2p": 84, "Ni 3d": 15, "the rest": 1}, "shares_of_the_lowest_empty_state_percent": {"Ni 3d": 55, "O 2p": 38, "the rest": 8}}, "structure": {"cell": {"a": 9.949, "b": 5.584, "c": 4.742, "beta": 108.07}, "sites": [["Mg", "4i", 0.2804, 0, 0.8562], ["Ni", "2a", 0, 0, 0], ["Ni", "4h", 0, 0.2544, 0.5], ["O", "4i", 0.103, 0, 0.402], ["O", "4i", 0.3918, 0, 0.564], ["O", "8j", 0.1122, 0.2263, 0.8911]], "relaxed_in": "r²SCAN+U (U = 2.4 eV on Ni)", "starting_structure": "a calculated one from the Alexandria database"}, "ground_state": {"method": "r²SCAN+U", "program": "our DFT code", "energy_above_hull_meV_per_atom": 74, "magnetic_order": "none"}, "notes_on_the_results": {"notes": ["The remaining notes are on the crystal's structure and ground state.", "Learned potentials relaxed some other structures of this formula and put them higher, and DFT didn't calculate them, so one may still be lower."]}, "run_times": {"this_property": ["Our DFT code, r²SCAN+U single point with density of states (13 atoms, 6×6×6 k-mesh, 12×12×12 k-mesh for the density of states): 30 s on 16 vCPUs (AMD EPYC)."]}}